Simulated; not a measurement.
{"formula": "EuVSi2O7", "space_group": "C2", "property": "magnetic ground state among collinear orders", "method": {"name": "r²SCAN+U (U = 1 eV on V)", "program": "dft", "known_error": "On oxides and halides with a U in our tests, it told rightly whether a magnet has a net moment or is an antiferromagnet in 158 of 184, missed measured ordered moments by 0.3 μB on average, and gave an order to 10 of 11 that really have none. Its competing phases and elements may have used any of our builds. Put on one zero, their energies agreed within 0.13 meV per atom in nine of ten, but about one magnetic run in fifty ended in another state."}, "notes": ["The moments are spins alone, and a site's is that within a sphere whose radius is about 0.4 of its atom's shortest bond.", "A label such as O4 counts that element's sites, in the structure's order.", "The polarisation is averaged over about 0.1 eV.", "r²SCAN can make the volume of a compound of divalent Eu 5% too small. It also binds trivalent Eu too weakly, by about 0.6 eV for each Eu atom beyond its usual error, in our test against measurement."], "caution": "Some of these results are doubtful; see the notes after them.", "values": {"magnetic_order": "ferromagnetic", "kind_of_order_is_decided_in_this_method": false, "net_moment_μB_per_formula_unit": 8.0, "magnetisation_T": 0.72, "site_moments_μB": {"Eu": 6.15, "V": 1.34, "O4": -0.04}, "spin_polarisation_at_fermi_level_percent": 100, "whole_band_gap_of_the_insulating_spin_eV": 4.38, "list_of_orders": [{"order": "parallel spins", "energy_meV_per_magnetic_atom": 0}, {"order": "spins opposed in all of the V–V pairs at 4.62 Å, none at 5.39 Å and 2/3 at 6.73 Å", "energy_meV_per_magnetic_atom": 3.5}, {"order": "spins opposed in none of the V–V pairs at 4.62 Å, half at 5.39 Å and 2/3 at 6.73 Å", "energy_meV_per_magnetic_atom": 7.8}, {"order": "spins opposed in half of the V–V pairs at 4.62 Å, half at 5.39 Å and 1/3 at 6.73 Å", "energy_meV_per_magnetic_atom": 8.2}, {"order": "Eu opposed to V", "energy_meV_per_magnetic_atom": 55}]}, "structure": {"cell": {"a": 6.723, "b": 8.426, "c": 4.617, "beta": 99.4}, "sites": [["Eu", "2a", 0, 0, 0], ["V", "2a", 0, 0.6006, 0], ["Si", "4c", 0.2175, 0.2765, 0.4243], ["O", "2b", 0, 0.2062, 0.5], ["O", "4c", 0.1279, 0.7843, 0.2706], ["O", "4c", 0.1866, 0.4398, 0.2384], ["O", "4c", 0.2168, 0.6345, 0.7825]], "relaxed_in": "r²SCAN+U (U = 1 eV on V)", "starting_structure": "a calculated one from the Alexandria database"}, "ground_state": {"method": "r²SCAN+U", "program": "dft", "energy_above_hull_meV_per_atom": 63}, "notes_on_the_results": {"notes": ["By their coarse meshes of k-points, the list's energies can be several meV off.", "Its Eu has a moment of about 6 μB, which marks it as trivalent, or nearly so. The real trivalent ion has no moment in its ground state, since its orbital moment, which is left out here, cancels its spin. r²SCAN+U also puts its one empty majority-spin 4f level at or just above the Fermi level, which closes any real gap or makes it far too narrow.", "The magnetic order is undecided, since the lowest states are too close to rank with confidence. One of them has opposed spins and no net moment, and the values are for another.", "This is the lowest state found from 15 collinear starts. The list's distances and energies, per Eu or V atom, are from rougher runs with fewer k-points, on the structure relaxed from parallel spins. With the two compared states relaxed and with the full k-points, the best other state (spins opposed in none of the pairs at 4.62 Å, half at 5.39 Å and 2/3 at 6.73 Å) lies 2.1 meV per Eu or V atom higher. The list leaves out further states, from +9.3 up.", "The electrons with a U may settle in several states, and this is the lowest that a search found in this cell.", "It is a half-metal, with its gap in the minority spin. r²SCAN puts europium's filled 4f states too high, which often closes a gap, and then makes its magnetic order and spin polarisation unreliable. In that functional the crystal's electrons nearly fill whole bands, so the real one may well be a semiconductor."]}}